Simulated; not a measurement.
{"formula": "C8H8NO9Pr", "space_group": "P-1", "property": "surface energy and band edges", "of": {"face": "(1 -1 0)", "termination": "half a plane of H, with C at 0.12 Å, H at 0.38 Å, HO at 0.60 Å, 2 H at 0.70 Å, CO at 0.82 Å, C at 1.00 Å and CHO3 at 1.25 Å beneath it as cut"}, "method": {"name": "r²SCAN+rVV10 on a slab, with HSE06 for the band edges that are marked so", "program": "our DFT code", "known_error": "In our tests on ten faces, ionisation energies were on average 0.4 eV off in HSE06 and 0.8 in r²SCAN, and up to 1.1 and 1.7 too low (MgO), and seven faces' affinities 0.3 and 0.4 eV off on average, and up to 0.9 and 1.2; the surface energy is untested."}, "notes": ["The band edges given are the crystal's own.", "Broken C–O and C–C bonds may be left dangling, and a face that rebonds can have a far lower energy and other band edges.", "The surface stress is rough: in our test on one face of a metal, it went from 0.8 to 1.9 N/m with the mesh and the thickness.", "Layers, chains or molecules can stay where the learned potential left them, with forces under the limit, so the outer atoms' moves are unsure.", "The cut leaves half of one plane on each side, and a face that ends in a whole plane can have very different values.", "The cut breaks 2.4 C–O (1.25 Å) and 1.2 C–C (1.54 Å) bonds per nm², besides 4.8 H···O (1.99 to 2.03 Å) hydrogen bonds, for the two new faces together.", "The band edges leave out the 4f levels of Pr, which may really lie in the gap and set the ionisation energy or the affinity.", "The slab is bare and stoichiometric. A learned potential (PET-OMat) chose its cut and starting positions, from which r²SCAN+rVV10 relaxed it, with its middle held. A reconstruction may have been missed.", "The remaining notes are on the crystal's structure and ground state.", "Pr is calculated as trivalent, with its 4f electrons held in the core, so their moment and levels are left out. Its PAW file is pslibrary's, regenerated with an added f projector that was set by agreement with VASP.", "Pr's filled 4f level can really lie above the anions' bands, and narrow the gap greatly.", "The gap in r²SCAN+rVV10 is usually too narrow, unless a real 4f level lies inside it."], "caution": "Some of these results are doubtful; see the notes after them.", "structure": {"cell": {"a": 7.444, "b": 8.434, "c": 9.337, "alpha": 110.63, "beta": 103.9, "gamma": 100.37}, "sites": [["N", "2i", 0.1812, 0.4734, 0.3732], ["H", "2i", 0.0757, 0.3269, 0.9313], ["H", "2i", 0.059, 0.1601, 0.7806], ["H", "2i", 0.0118, 0.1335, 0.5266], ["H", "2i", 0.0983, 1.0941, -0.0007], ["H", "2i", 0.2319, 0.567, 0.334], ["H", "2i", 0.308, 0.1886, 0.0996], ["H", "2i", 0.315, 0.3819, 0.6954], ["H", "2i", 0.4109, 0.6078, 0.5856], ["Pr", "2i", 0.3471, 0.8475, 0.1085], ["C", "2i", 0.0119, 0.341, 0.2731], ["C", "2i", 0.0495, 0.785, 0.6652], ["C", "2i", 0.0616, 0.2308, 0.4833], ["C", "2i", 0.236, 0.9263, 0.7526], ["C", "2i", 0.2301, 0.37, 0.579], ["C", "2i", 0.2858, 0.4915, 0.5205], ["C", "2i", 0.4287, 0.4532, 0.0305], ["C", "2i", 0.4846, 0.905, 0.4952], ["O", "2i", 0.0098, 0.7907, 0.1462], ["O", "2i", 0.0707, 0.6588, 0.8606], ["O", "2i", 0.1988, 0.0932, 0.0871], ["O", "2i", 0.265, 0.0591, 0.7188], ["O", "2i", 0.2963, 0.5189, 0.0586], ["O", "2i", 0.3673, 0.9086, 0.8565], ["O", "2i", 0.3896, 0.7812, 0.358], ["O", "2i", 0.4584, 0.3175, 0.0461], ["O", "2i", 0.4444, 0.1111, 0.3768]], "relaxed_in": "r²SCAN+rVV10", "starting_structure": "a measured one from the Crystallography Open Database", "slab": {"atoms": 162, "thickness_A": 18.2, "surface_cell": {"a": 9.34, "b": 10.11, "gamma": 116.9}}}, "values": {"surface_energy_J_per_m2": 0.55, "ionisation_energy_eV": 5.58, "electron_affinity_eV": 2.74, "ionisation_energy_hse06_eV": 6.08, "electron_affinity_hse06_eV": 2.45, "work_function_eV": 2.73, "gap_at_face_eV": 0.0, "tensile_surface_stress_averaged_over_directions_N_per_m": 0.6, "outer_atoms_move_out_from_slab_middle_A": {"H": -0.43}}, "ground_state": {"method": "r²SCAN+rVV10", "program": "our DFT code", "energy_above_hull_meV_per_atom": 119, "magnetic_order_without_4f_moments": "none"}, "notes_on_the_results": {"notes": ["Relaxing forms new C–O bonds of 1.17 Å in place of severed ones.", "It moves O atoms by up to 3.0 Å, so the values are of a face that has rearranged, and may no longer end as it was cut.", "The face has states of its own at the Fermi level. Moments or a larger reconstruction could open a gap and lower the energy.", "HSE06 was run on a mesh that is coarse for a slab with no gap, so its band edges are less sure.", "Another cut of this face, which the learned potential puts about as low or lower, wasn't calculated to the end or failed a check.", "The remaining notes are on the crystal's structure and ground state.", "The crystal's relaxation moved far from the starting structure."]}, "run_times": {"this_property": ["The learned potential PET-OMat, first guess at the structure, which DFT may not use (54 atoms): 21 s on 4 vCPUs (Intel Xeon).", "The learned potential PET-OMat, screening and relaxations of candidate slabs, 4 runs: from 8.7 min (at most 128 atoms, 1 face) to 37 min (at most 200 atoms, 8 faces) on 16 vCPUs (AMD EPYC), summing to 71 min.", "Our DFT code, r²SCAN+rVV10 relaxation in a fixed cell, 9 runs (cell with vacuum): from 39 s (108 atoms, 16 k-points, 2 steps) to 3.9 min (108 atoms, 20 k-points, 27 steps) on 16 vCPUs, summing to 14 min.", "Our DFT code, r²SCAN+rVV10 single point, 9 runs: from 13 s (108 atoms, 6 k-points, cell with vacuum) to 6.5 min (108 atoms, 36 k-points, cell with vacuum) on 16 vCPUs, summing to 18 min.", "Our DFT code, HSE06 single point with band energies (54 atoms, 3×3×3 k-mesh, bands at 3 k-points): 4.3 min on 32 vCPUs (AMD EPYC).", "Our DFT code, r²SCAN+rVV10 single point with band energies, 2 runs (54 atoms, bands at 1 k-point): 8 s (3×3×3 k-mesh) and 9 s (18 k-points) on 16 vCPUs (AMD EPYC).", "Our DFT code, HSE06 single point (108 atoms, 6 k-points, cell with vacuum): 49 min on 16 vCPUs (AMD EPYC).", "Together these used 43 vCPU-hours.", "These runs were for 4 cuts of its faces together."]}}